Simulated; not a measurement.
{"formula": "Mg6ZrO8", "space_group": "Fm-3m", "property": "point defect", "of": {"defect": "Nb on Zr's site"}, "method": {"name": "r²SCAN supercell at one k-point, searched from several starting structures in PBEsol, relaxed in VASP, given its energies by single points in our DFT code, corrected for its size, and set against HSE06's band edges", "program": "VASP 6.6.1 for the supercells' structures, with our DFT code for their energies, our DFT code for the band edges and the permittivity, and pydefect 0.10.1 for the correction", "known_error": "Twenty donors' levels were 0.15 eV from measured ones on average, but the seven deeper than 0.1 eV were 0.4 off and the worst 1.4; formation energies were 0.5 eV off for Schottky and Frenkel pairs, nearly all in halides, and a like calculation of neutral oxygen vacancies was 0.8 eV off. All those tests but the oxygen vacancies' had VASP's energies for the supercells, and not our DFT code's. The cells weren't relaxed again in our DFT code, which would usually change the energies only slightly. A capture's relaxation and emission peak are more sensitive to that."}, "notes": ["Where Nb has a partly filled d or f shell, its levels are less sure, since r²SCAN misplaces such a shell.", "The remaining notes are on the crystal's structure and ground state.", "The gap in r²SCAN is typically 20 to 30% too narrow, by our tests."], "caution": "Some of these results are doubtful; see the notes after them.", "structure": {"cell": {"a": 8.577}, "sites": [["Mg", "24d", 0, 0.25, 0.25], ["Zr", "4a", 0, 0, 0], ["O", "8c", 0.25, 0.25, 0.25], ["O", "24e", 0.2404, 0, 0]], "relaxed_in": "r²SCAN", "starting_structure": "a guess, made by putting other elements into a structure that a learned potential had relaxed, and scaling its cell"}, "values": {"host_band_gap_eV": 6.21, "stable_charges": [1, 0, -1], "transition_levels": [{"charges": "+1/0", "above_valence_band_eV": 4.5, "below_conduction_band_eV": 1.71}, {"charges": "0/-1", "above_valence_band_eV": 5.54, "below_conduction_band_eV": 0.67}], "formation_energy_with_fermi_level_at_valence_band_top_eV": {"+1": -4.52, "0": -0.02, "-1": 5.52, "-2": 11.86}, "formation_energy_with_fermi_level_in_mid_gap_eV": -1.42, "growth_for_these_energies": {"favours_the_defect": "most", "chemical_potentials_from_elements_at_0_K_eV": {"Nb": -0.71, "Zr": -3.3}, "in_equilibrium_with": ["the phases into which the crystal would decompose, in its place", "solid MgO from the Materials Project", "solid ZrO₂ from the Materials Project", "solid MgNb₂O₄ from our own calculations", "solid Mg₄Nb₂O₉ from the Materials Project"]}, "unpaired_electrons": {"+1": 0, "0": 1, "-1": 2}, "capture_of_a_carrier": {"charge_before": 0, "captures": "hole", "zero_phonon_line_eV": 4.5, "relaxation_energy_eV": null, "mean_phonon_energy_meV": null, "huang_rhys_factor": null, "classical_barrier_to_nonradiative_capture_eV": null, "emission_peak_if_radiative_eV": null, "emission_width_at_300_K_eV": null}}, "ground_state": {"method": "r²SCAN", "program": "our DFT code", "energy_above_hull_meV_per_atom": 139, "magnetic_order": "none"}, "notes_on_the_results": {"notes": ["The perfect crystal gains by a distortion that a defect or a carrier set off in another calculation, so it is probably unstable at 0 K, and these numbers are for the undistorted form.", "Charges from +1 to −3 were calculated, in a supercell of 90 atoms whose images lie 10.5 Å apart. There, at one mean-value k-point, away from Γ, VASP relaxed 19 defect structures with PBEsol, and then, with r²SCAN, the best at each charge that the defect held. A relaxation stops, often at its first step in the second functional, once it is predicted to gain under 4 meV more in the first or 8 meV in the second, and that gain is counted. One that runs out of steps may have up to 50 meV left. The size correction (after Kumagai and Oba) uses a static permittivity of 12.2.", "Aligned by the mean electrostatic potential, HSE06's valence-band top lies 0.87 eV below r²SCAN's, and its conduction-band bottom 0.06 eV above r²SCAN's, whose gap is 5.28 eV with the supercell's settings. Unless it is said below, a deep level stays put while those edges move, so its depth changes by that edge's shift.", "The formation energies and levels are from single points in our DFT code with r²SCAN, at the same k-point, on the structures that VASP relaxed: the perfect cell's and the defect's at charges of +1, 0, −1, −2 and −3. The elements' energies are our DFT code's too, as the chemical potentials are. The structures, the spins, the orbitals that decide which states count and the relaxation that follows a capture are VASP's. So are r²SCAN's own gap and band edges above, and the energy by which the perfect crystal traps a carrier, which therefore compares only roughly with the energies here.", "At a charge of +1, it has 6 O at 2.00 Å, where Zr had 6 O at 2.06 Å. At a charge of 0, with one unpaired electron and 84% of the atoms' spin on one Nb, it has 6 O at 2.00 to 2.08 Å, where Zr had 6 O at 2.06 Å. At a charge of −1, with two unpaired electrons and 89% of the atoms' spin on one Nb, it has 6 O at 2.12 to 2.19 Å, where Zr had 6 O at 2.06 Å.", "These energies put the crystal 139 meV per atom above its competing phases of other formulas, so it is taken as level with them, which narrows the chemical potentials' range or fixes them.", "At a charge of 0 the defect can capture a hole from the valence-band top, which frees 4.50 eV. The energy that the atoms then give to phonons is too sensitive to the small forces that were left on the initial structure, so it isn't given, and nor is what follows from it. Any error in HSE06's gap passes into these energies. Transitions within Nb's own d or f shells weren't calculated. The hole is taken from its band's edge, though by this method it first traps itself in this crystal, by 0.58 eV, which would lower the zero-phonon line by as much.", "With the Fermi level at the valence-band top, the formation energy is 20.37 eV at a charge of −3. By these runs that charge is never stable, and in a larger cell the defect may not keep it.", "O₂ is taken as no richer than at 1000 K and 1 bar, and all else is at 0 K. With the Fermi level less than 4.52 eV above the valence-band top, or less than 0.69 eV below the conduction-band bottom, its energy is below zero, so it would form until it had pushed the Fermi level back. No growth is in equilibrium with so unstable a crystal. Its own atoms' chemical potentials are on average 0.14 eV higher than those that are used, and one element's may be many times that, which would shift the formation energies, but not the levels. When neutral it costs about nothing, so it mixes freely with the host.", "By this method, the last electron at a charge of −1 is bound hardly more deeply, if at all, than one that traps itself in the perfect crystal, which gains 0.56 eV with its self-interaction avoided. So it may belong or pass to the host, and that charge may not be stable. Each charge's spin was chosen at a k-point that splits degenerate levels, and in PBEsol unless another came close there, so a higher one may be the true one. Only the nearest neighbours are listed, so longer bonds may be left out. HSE06 often makes so wide a gap too narrow, by a few tenths of an eV or, in the widest, by over 2 eV, so levels may lie further from one edge or both than is given, and one just inside the true gap may be missed. The edges' error also passes into the formation energies of charged states, and of those with a shallow or localised carrier."]}, "run_times": {"this_property": ["Our DFT code, r²SCAN single point (15 atoms, 4×4×4 k-mesh): 4 s on 4 vCPUs (AMD EPYC).", "Our DFT code, HSE06 single point with band energies (15 atoms, 3×3×3 k-mesh, bands at 1 k-point): 13 s on 16 vCPUs (AMD EPYC).", "Our DFT code, r²SCAN single point with band energies (15 atoms, 5×5×5 k-mesh, bands at 4 k-points): 6 s on 4 vCPUs (AMD EPYC).", "Our DFT code, r²SCAN DFPT Γ-point phonons, permittivity and Born charges with their ground state (15 atoms, 4×4×4 k-mesh, further k-points of its own for the field's response): 17 s on 16 vCPUs (AMD EPYC).", "pydefect, finite-size charge corrections, 24 runs: 2 to 3 s each on 4 vCPUs (AMD EPYC), summing to 50 s.", "Our DFT code, r²SCAN single point, 6 runs (90 atoms, 1 k-point): from 23 s to 2.3 min (spin-polarised) on 4 vCPUs (Intel Xeon), summing to 8.4 min.", "Its runs, timed or not, include those on the perfect crystal, and any on an element, but not those behind its hull of competing phases."]}}